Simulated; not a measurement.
{"formula": "Hf3In4", "space_group": "P4/mbm", "property": "optical response and colour of a metal", "method": {"name": "r²SCAN", "program": "dft", "known_error": "In our tests on 21 metals, its reflectance near 633 nm missed the measured one by 4 percentage points in the median, but by 19 to 28 in copper, TiN and AuAl₂, and in an earlier test by 38 in VN."}, "notes": ["The spectrum is that of independent particles, without local fields or spin–orbit coupling. The free electrons' damping isn't calculated, but taken as 0.1 eV. The transitions between bands are smeared by 0.1 eV, and their lifetimes, which would smooth peaks and dips, are left out.", "A reflectance is a flat surface's at normal incidence, and the colour is that of its mirror reflection in daylight. They and ε are means over polarisations. The film is free-standing and has that mean ε, and the sunlight is AM1.5G. The sphere is far smaller than the wavelength, and a value for a range is a mean over photon energy. The dip is the lowest clear local minimum from 390 to 750 nm, and its place is only rough.", "The lowest plasmon is taken as the first energy at which ε₁ rises through zero with an ε₂ under 2, or under 5 if that zero is sharp. The strongest peak of energy loss can lie far higher. Over 8 eV ε₁ often grazes zero, so the plasmon can be many eV wide, and another zero could have counted. Its energy hasn't been tested against measurement."], "values": {"unscreened_plasma_energy_of_free_electrons_eV": 2.26, "least_unscreened_plasma_energy_over_polarisations_eV": 2.05, "polarisation_of_plasmon_and_onset": "along c", "lowest_plasmon_eV": 13.8, "interband_onset_eV": null, "reflectance_percent": {"450 nm": 57, "550 nm": 60, "633 nm": 54, "650 nm": 54}, "permittivity_at_633_nm": {"ε1": 6.1, "ε2": 25}, "dip_in_reflectance": {"wavelength_nm": 740, "reflectance_percent": 54}, "interband_ε2": {"0.5 eV": 67, "0.75 eV": 59, "1 eV": 44, "1.25 eV": 34, "1.5 eV": 26, "2 eV": 26, "3 eV": 17, "5 eV": 9.4}, "colour_CIELAB": {"L*": 81, "a*": -4, "b*": 1, "C*": 4}, "sunlight_absorbed_by_an_opaque_piece_percent": 41, "daylight_through_a_10_nm_film_percent": 16, "width_of_hyperbolic_range_eV": 0.0, "absorption_of_a_small_sphere_in_water_um2_per_um3": {"400 to 700 nm": 12, "700 to 1350 nm": 4.5}, "mean_interband_ε2_from_800_to_2500_nm": 44}, "structure": {"cell": {"a": 10.217, "c": 3.114}, "sites": [["Hf", "2c", 0, 0.5, 0.5], ["Hf", "4g", 0.1899, 0.6899, 0], ["In", "8j", 0.0481, 0.2061, 0.5]], "relaxed_in": "r²SCAN", "starting_structure": "a calculated one from the Materials Project"}, "ground_state": {"method": "r²SCAN", "program": "dft", "energy_above_hull_meV_per_atom": 132, "magnetic_order": "none"}, "notes_on_the_results": {"notes": ["The free electrons' plasma energy is 2.26 eV (2.1 across c and 2.6 along c). The plasmon is given for light polarised along c, where the crystal conducts best. That polarisation's ε₁ first rises through zero at 0.24 eV, but with an ε₂ of 190 that is too damped to count as a plasmon. The lowest zero that is sharp, or has little loss, is the plasmon at 13.80 eV.", "For light polarised along c, the ε₂ of the transitions between bands is already over 1 at 0.3 eV, the lowest energy that is looked at, so no onset is given. A clear window, in which it stays under 1 just above the plasmon, is looked for only where the plasmon lies under 5 eV.", "At 633 nm, depending on the polarisation, it reflects 53% across c and 57% along c, a contrast of 4 points.", "The absorption of a small sphere of it in water has no strong, clear peak between 0.5 and 5 eV, but rises to 55 μm² per μm³ by 5 eV. The sphere's plasmon needs ε₁ near −3.5 and a small ε₂.", "From 1.12 eV to 1.73 eV, ε₁ is negative for one polarisation and positive for another, and that is the widest of several such stretches. But to count as hyperbolic it has to be larger in size than ε₂ in both, and no such range is 0.05 eV wide. Within that stretch it comes nearest at 1.52 eV, where ε is 6.4 + 24i across c and −7.1 + 27i along c."]}, "run_times": {"this_property": ["r²SCAN single point with independent-particle optics (14 atoms, 180 k-points, 121 empty bands): 82 min on 4 vCPUs (AMD EPYC)."]}}